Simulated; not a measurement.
{"formula": "In2Sn5Bi2", "space_group": "C2/m", "property": "Mössbauer parameters", "of": {"nucleus": "119Sn"}, "method": {"name": "r²SCAN+rVV10", "program": "dft", "known_error": "In our tests its isomer shifts missed 27 measured ones by 0.12 mm/s on average, and its splittings were typically a quarter off, and too large for tin(II)."}, "notes": ["The parameters are for atoms at rest. Velocities are for the γ ray of 23.87 keV. The splitting has the sign of eQVzz, for the excited level's tabulated quadrupole moment Q of −132 mb (Stone, IAEA, INDC(NDS)-0833, 2021). A site's number counts its element's sites in the structure's order.", "The isomer shift is against CaSnO₃ or SnO₂, from the density at the nucleus by a straight line that is fitted to the measured shifts of 27 sites. How well it ranks similar crystals hasn't been tested.", "Spin–orbit coupling is left out, which can move the gradients at and beside In, Sn and Bi. In our tests it moved some heavy elements' by next to nothing, and Bi's in Bi₂Se₃ by over half.", "Where the asymmetry is near 1, the signs and Vzz's axis say little."], "caution": "The crystal's structure or ground state is in some doubt; see the notes after the results.", "values": {"sites": {"Sn1": {"isomer_shift_mm_per_s": 2.93, "quadrupole_splitting_mm_per_s": 0.7, "Vzz_1e21_V_per_m2": -7.65, "asymmetry": 0.81, "Vzz_axis": "towards a neighbouring In"}, "Sn2": {"isomer_shift_mm_per_s": 2.96, "quadrupole_splitting_mm_per_s": -0.49, "Vzz_1e21_V_per_m2": 5.48, "asymmetry": 0.69, "Vzz_axis": "along b"}, "Sn3": {"isomer_shift_mm_per_s": 2.85, "quadrupole_splitting_mm_per_s": 0.22, "Vzz_1e21_V_per_m2": -2.52, "asymmetry": 0.6, "Vzz_axis": "at 20° to its shortest bond (to Bi)"}}, "mean_isomer_shift_mm_per_s": 2.91}, "structure": {"cell": {"a": 13.225, "b": 5.28, "c": 7.495, "beta": 105.62}, "sites": [["In", "4i", 0.2083, 0, 0.3261], ["Sn", "2a", 0, 0, 0], ["Sn", "4i", 0.1062, 0, 0.6535], ["Sn", "4i", 0.4296, 0, 0.6477], ["Bi", "4i", 0.3526, 0, 0.0512]], "relaxed_in": "r²SCAN+rVV10", "starting_structure": "a calculated one from the Alexandria database"}, "ground_state": {"method": "r²SCAN+rVV10", "program": "dft", "energy_above_hull_meV_per_atom": 162, "magnetic_order": "none"}, "notes_on_the_results": {"notes": ["At Sn3, a coarser mesh of k-points changes the quadrupole splitting by 0.02 mm/s.", "By Löwdin's projections, Sn1's valence shell holds 1.67 s and 2.29 p electrons, of which the p orbital along the axis of Vzz holds 0.82 electrons, and the two across it 0.73 each on average; Sn2's valence shell holds 1.69 s and 2.24 p electrons, of which the p orbital along the axis of Vzz holds 0.71 electrons, and the two across it 0.77 each on average; Sn3's valence shell holds 1.65 s and 2.29 p electrons, of which the p orbital along the axis of Vzz holds 0.77 electrons, and the two across it 0.76 each on average. These counts move charge from anions to cations, so they compare only between sites with like neighbours, and to about 0.03 electron. In our tests an imbalance of under 0.2 electron followed the gradient poorly. In a few test crystals an s electron was worth about +3.6 mm/s of shift, and a p electron −0.4.", "The remaining notes are on the crystal's structure and ground state.", "Started from a learned potential's guess instead, DFT relaxes the crystal into another form, with space group C2/m and 28.87 Å³ per atom, which is 31 meV per atom lower, and which the energy above the hull doesn't count."]}, "run_times": {"this_property": ["r²SCAN+rVV10 single point with electric field gradients, 2 runs (9 atoms): 22 s (768 k-points) and 44 s (1,944 k-points) on 16 vCPUs (AMD EPYC).", "r²SCAN+rVV10 single point (9 atoms, 392 k-points): 22 s on 16 vCPUs (AMD EPYC).", "Together these used 23 vCPU-minutes."]}}